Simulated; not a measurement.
{"formula": "Sr2YRhO6", "space_group": "Fm-3m", "property": "band gap", "method": {"name": "HSE06, without phonons or spin–orbit coupling", "program": "dft", "known_error": "In our one test on a magnet of a 4d or 5d metal HSE06's gap was about 2 eV wider than the measured one, and in 44 magnetic insulators of 3d metals it missed by 0.7 eV on average."}, "notes": ["The least direct gap is taken within one spin.", "The remaining notes are on the crystal's structure and ground state.", "Without a U, r²SCAN can turn an insulating oxide or halide with moments into a metal.", "r²SCAN can give a metal moments that are too large, or that the real one lacks, and can choose the wrong order."], "caution": "Some of these results are doubtful; see the notes after them.", "values": {"band_gap_eV": 0.84, "gap_type": "indirect", "valence_top_at": "W", "conduction_bottom_at": "Γ", "least_direct_gap_eV": 1.19, "least_direct_gap_at": "Γ"}, "structure": {"cell": {"a": 8.205}, "sites": [["Sr", "8c", 0.25, 0.25, 0.25], ["Y", "4a", 0, 0, 0], ["Rh", "4b", 0.5, 0.5, 0.5], ["O", "24e", 0.2646, 0, 0]], "relaxed_in": "r²SCAN", "starting_structure": "a calculated one from the Alexandria database"}, "ground_state": {"method": "r²SCAN", "program": "dft", "energy_above_hull_meV_per_atom": 33, "band_gap_eV": 0.0, "magnetic_order": "ferromagnetic"}, "notes_on_the_results": {"notes": ["Both edges belong to the minority spin.", "HSE06's state is the lower of two that were found with the d or f orbitals filled differently, by 25 meV per atom.", "HSE06 can hold up moments and open a false gap in a compound of a 4d or 5d metal that is really a metal, as many ruthenates and molybdates are.", "The structure was relaxed as a metal's, since r²SCAN leaves it no gap.", "The remaining notes are on the crystal's structure and ground state.", "The crystal lies 33 meV per atom above another structure of this formula, one from Alexandria in space group P2_1/c.", "The Rh ions lie on a symmetry axis and, by a rough count from the net moment, may have their d level partly filled. Uniform strains that split it led to no clearly lower state, but no run started from a Jahn–Teller distortion that alternates from ion to ion. So r²SCAN could have missed a gap that needs such a distortion, or an order of the orbitals or charges.", "The ground state leaves out spin–orbit coupling, which is strong on Rh, and can change or remove the moments, and with them the order and any gap."]}, "run_times": {"this_property": ["HSE06 single point with band energies, 2 runs (10 atoms, 5×5×5 k-mesh, bands at 4 k-points, spin-polarised): 19 to 37 s each on 16 vCPUs (AMD EPYC).", "PBEsol+U single point, 3 runs (10 atoms, 16 k-points, spin-polarised): 4 to 7 s each on 4 vCPUs (AMD EPYC), summing to 17 s.", "PBEsol+U search for the lowest filling of the orbitals (10 atoms, 16 k-points, spin-polarised, light settings): 16 s on 4 vCPUs (AMD EPYC).", "PBEsol+U single point (10 atoms, 16 k-points, spin-polarised): 5 s on 4 vCPUs (AMD EPYC).", "Together these used 17 vCPU-minutes."]}}